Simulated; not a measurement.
{"material": "amorphous Ge₀.₉Dy₀.₁O₁.₉₅ on 4H-SiC", "family": "amorphous insulators on GaN and silicon carbide", "design": {"channel": "4H-SiC", "host": "Ge", "guest": "Dy", "share": 0.1, "nitrogen": 0}, "what": "one cell of amorphous Ge₀.₉Dy₀.₁O₁.₉₅", "formula": "Dy4Ge34O74", "method": "Quenched from the melt with the learned potential PET-MAD, which also gave the vibrations, and relaxed with its cell in r²SCAN (our DFT code). The gap with vibrations is from one snapshot, so its difference from the gap at rest is noisy. A gap is at Γ. It passes over one filled level for every 20 anions, and up to as many empty ones that are spread over fewer than ten atoms. The optical permittivity is from r²SCAN in VASP.", "check_against_measurements": {"summary": "Barriers for holes were compared with 18 photoemission values from three groups, mostly of simple oxides on GaN. A change of insulator within one group's values was 0.63 eV off, against 1.03 eV for predicting no change, but among the metal oxides alone it was hardly better than predicting no change. Barriers for electrons failed the same check (1.6 eV off, no better than no change), and oxynitrides, the interface's own dipole and the other properties are unchecked.", "properties": {"barrier for holes": {"bar": "missed, with an error in a change of 0.63 eV, where 0.5 was allowed and predicting no change gives 1.03", "least_change_taken_as_resolved": "0.65 eV"}}, "failed": {"barrier for electrons": "an error in a change of 1.63 eV, against a bar of 0.50 and 1.60 for predicting no change"}}, "known_limit": "Against 12 measured cases on GaN and SiC, ten of this method's conduction edges were within about 0.8 eV, as often high as low. MgO's was about 3 eV too low, and that of an oxide of Al and Ti 1.5 eV too high. So a change in the barrier for electrons between insulators was no better than predicting none. Where our DFT code holds a lanthanide's 4f shell in the core, it uses pslibrary's PAW files with an added f projector. That projector was set by agreement with VASP, so a repeat in VASP isn't wholly independent.", "caveats": ["The learned potential treated Dy as Y. DFT has Dy with its 4f shell in the core, so the edges leave out any 4f levels.", "By our own rule, a cell is partly crystallised if its cations' strongest Bragg peak is over half a perfect crystal's. Glassy ones have 0.15 to 0.4 of it, and some lie between.", "The hybrid's gaps of these glasses can miss those of real films by about 2 eV either way. Silica's is 9.9 eV against a measured 8.9 (Afanas'ev and Stesmans, 2000), and MgO's barriers on GaN are 2.3 eV for holes and 0.1 for electrons, against a measured 1.2 and 2.8 (Supardan and colleagues, 2019)."], "quench_ps": 14.1, "partly_crystallised": false, "density_g_cm3": 4.267, "optical_permittivity_zz": 2.878, "gap_ev": {"r2scan": 3.161, "hse06": 4.346, "dielectric_dependent_pbe0": 6.123, "dielectric_dependent_pbe0_with_vibrations": 5.832}, "cations": {"Dy": {"anions_around": 6.5, "median_bond_angstrom": 2.427}, "Ge": {"anions_around": 4.206, "median_bond_angstrom": 1.763}}, "largest_force_left_ev_angstrom": 0.031, "structure_from_learned_potential": {"lattice_angstrom": [[11.916, 0.0, 0.0], [0.0, 11.916, 0.0], [0.0, 0.0, 11.916]], "sites_fractional": [["Ge", 0.8616, 0.643, 0.4207], ["O", 0.0897, 0.7257, 0.3073], ["Ge", 0.7793, 0.458, 0.8716], ["O", 0.8455, 0.9632, 0.5326], ["O", 0.1194, 0.357, 0.3249], ["Ge", 0.9831, 0.4101, 0.315], ["Dy", 0.3007, 0.4037, 0.8348], ["O", 0.604, 0.5652, 0.6484], ["O", 0.1662, 0.1572, 0.6056], ["O", 0.4343, 0.0721, 0.0362], ["O", 0.9771, 0.1848, 0.9832], ["Ge", 0.5678, 0.3092, 0.3753], ["Ge", 0.3006, 0.7489, 0.6313], ["O", 0.748, 0.3509, 0.7658], ["O", 0.9501, 0.2557, 0.6631], ["O", 0.2434, 0.9094, 0.3242], ["O", 0.2044, 0.538, 0.4601], ["Ge", 0.5317, 0.5865, 0.9604], ["O", 0.2692, 0.103, 0.1809], ["Ge", 0.5333, 0.0334, 0.1413], ["O", 0.9529, 0.5422, 0.3692], ["O", 0.1554, 0.3409, 0.7505], ["Ge", 0.6447, 0.0701, 0.8422], ["Ge", 0.5097, 0.2624, 0.7489], ["O", 0.0611, 0.3812, 0.0134], ["O", 0.294, 0.759, 0.4837], ["O", 0.3762, 0.0826, 0.5481], ["O", 0.2341, 0.1887, 0.9542], ["O", 0.7829, 0.8332, 0.6843], ["O", 0.1284, 0.5287, 0.185], ["Ge", 0.7087, 0.2466, 0.1675], ["Ge", 0.0817, 0.2232, 0.7151], ["O", 0.8388, 0.2002, 0.1327], ["O", 0.4262, 0.5727, 0.852], ["O", 0.7625, 0.219, 0.5425], ["Ge", 0.6756, 0.5063, 0.5349], ["Ge", 0.7325, 0.9618, 0.6288], ["O", 0.5501, 0.9625, 0.8262], ["Ge", 0.9239, 0.0706, 0.2178], ["O", 0.7377, 0.0703, 0.7271], ["O", 0.7321, 0.0729, 0.9598], ["O", 0.4857, 0.5242, 0.0874], ["Ge", 0.3102, 0.9609, 0.2107], ["Dy", 0.4458, 0.8766, 0.9423], ["O", 0.8398, 0.9729, 0.1454], ["O", 0.8302, 0.3686, 0.9751], ["Dy", 0.1982, 0.9836, 0.4773], ["Ge", 0.1446, 0.8241, 0.7647], ["Ge", 0.7534, 0.9459, 0.0321], ["Ge", 0.9232, 0.8424, 0.5762], ["O", 0.9274, 0.3166, 0.4168], ["Ge", 0.8203, 0.2231, 0.4088], ["O", 0.5728, 0.1978, 0.8611], ["O", 0.0328, 0.1736, 0.2023], ["Ge", 0.3044, 0.2049, 0.5996], ["Ge", 0.1558, 0.2199, 0.2742], ["Ge", 0.1656, 0.67, 0.1961], ["O", 0.4344, 0.7095, 0.6725], ["Ge", 0.3001, 0.6389, 0.3982], ["O", 0.2378, 0.8875, 0.6531], ["O", 0.8401, 0.0987, 0.3396], ["O", 0.4139, 0.55, 0.4418], ["O", 0.1338, 0.7377, 0.0731], ["O", 0.0182, 0.9616, 0.2647], ["O", 0.0823, 0.1029, 0.8013], ["O", 0.0614, 0.81, 0.8893], ["O", 0.302, 0.8836, 0.0841], ["O", 0.3599, 0.2299, 0.7356], ["O", 0.0048, 0.8456, 0.6997], ["O", 0.4236, 0.2949, 0.0405], ["O", 0.5617, 0.2078, 0.6258], ["O", 0.6082, 0.9249, 0.0769], ["O", 0.1938, 0.6897, 0.7157], ["O", 0.2341, 0.2972, 0.1594], ["Ge", 0.1692, 0.8591, 0.9955], ["O", 0.48, 0.3582, 0.2693], ["O", 0.2697, 0.4707, 0.9955], ["Ge", 0.9975, 0.836, 0.3332], ["O", 0.2604, 0.8614, 0.8734], ["O", 0.796, 0.8346, 0.9552], ["O", 0.1947, 0.1398, 0.3863], ["O", 0.3023, 0.6666, 0.2557], ["O", 0.4906, 0.4019, 0.7713], ["O", 0.8058, 0.4469, 0.5702], ["O", 0.1069, 0.9921, 0.0207], ["O", 0.5329, 0.7281, 0.9746], ["O", 0.6028, 0.9784, 0.5525], ["O", 0.332, 0.317, 0.5069], ["O", 0.6488, 0.5132, 0.9146], ["O", 0.9062, 0.6964, 0.551], ["Ge", 0.8202, 0.3178, 0.6429], ["Ge", 0.4697, 0.5637, 0.7091], ["O", 0.5366, 0.1696, 0.4052], ["O", 0.7194, 0.6004, 0.4305], ["O", 0.3389, 0.5001, 0.6594], ["O", 0.6111, 0.1423, 0.193], ["Ge", 0.1748, 0.4245, 0.0912], ["O", 0.4541, 0.9723, 0.2475], ["Ge", 0.3266, 0.1853, 0.0692], ["Ge", 0.9372, 0.3114, 0.058], ["Ge", 0.5032, 0.3856, 0.1246], ["Dy", 0.8823, 0.7512, 0.8281], ["O", 0.5824, 0.4011, 0.4861], ["O", 0.8577, 0.5725, 0.8324], ["O", 0.9151, 0.3936, 0.187], ["O", 0.7109, 0.2936, 0.3179], ["Ge", 0.5256, 0.1006, 0.5341], ["O", 0.6459, 0.3576, 0.1017], ["O", 0.0371, 0.8746, 0.474], ["Ge", 0.0999, 0.119, 0.947], ["Ge", 0.3184, 0.4622, 0.5174], ["O", 0.8666, 0.7669, 0.3374]]}, "structure_after_r2scan": {"lattice_angstrom": [[11.854, 0.201, -0.265], [0.201, 11.524, 0.073], [-0.265, 0.073, 12.27]], "sites_fractional": [["Ge", 0.857, 0.6472, 0.4217], ["O", 0.0925, 0.7199, 0.3137], ["Ge", 0.7749, 0.4531, 0.8656], ["O", 0.8397, 0.9506, 0.5478], ["O", 0.1166, 0.359, 0.3186], ["Ge", 0.9757, 0.4064, 0.3111], ["Dy", 0.2993, 0.4122, 0.83], ["O", 0.602, 0.5608, 0.6462], ["O", 0.1685, 0.156, 0.6064], ["O", 0.4356, 0.0681, 0.0402], ["O", 0.9704, 0.1877, 0.9791], ["Ge", 0.5671, 0.3118, 0.3708], ["Ge", 0.2991, 0.7538, 0.637], ["O", 0.7476, 0.3435, 0.7606], ["O", 0.9512, 0.2514, 0.6554], ["O", 0.2576, 0.9031, 0.322], ["O", 0.1979, 0.5492, 0.4583], ["Ge", 0.53, 0.5913, 0.9546], ["O", 0.2752, 0.0998, 0.1817], ["Ge", 0.5405, 0.0237, 0.1432], ["O", 0.9392, 0.5436, 0.3588], ["O", 0.1548, 0.3449, 0.7469], ["Ge", 0.6539, 0.0639, 0.8431], ["Ge", 0.5148, 0.2625, 0.7475], ["O", 0.0462, 0.3902, 0.016], ["O", 0.2849, 0.7718, 0.4922], ["O", 0.3797, 0.0816, 0.5499], ["O", 0.2308, 0.1899, 0.9567], ["O", 0.7589, 0.819, 0.7095], ["O", 0.1318, 0.5314, 0.1788], ["Ge", 0.7086, 0.2437, 0.1745], ["Ge", 0.0853, 0.2228, 0.7115], ["O", 0.8355, 0.1911, 0.1325], ["O", 0.4218, 0.5815, 0.8473], ["O", 0.7628, 0.2133, 0.5379], ["Ge", 0.6713, 0.5133, 0.5325], ["Ge", 0.729, 0.9471, 0.6405], ["O", 0.5499, 0.9647, 0.8278], ["Ge", 0.9272, 0.0709, 0.2158], ["O", 0.7362, 0.0677, 0.727], ["O", 0.7473, 0.0581, 0.9563], ["O", 0.4813, 0.5295, 0.076], ["Ge", 0.3183, 0.9502, 0.2085], ["Dy", 0.442, 0.8881, 0.9389], ["O", 0.8495, 0.9611, 0.1507], ["O", 0.8154, 0.3663, 0.9774], ["Dy", 0.2115, 0.9801, 0.4702], ["Ge", 0.1465, 0.8265, 0.7693], ["Ge", 0.7642, 0.931, 0.0366], ["Ge", 0.9433, 0.8406, 0.5698], ["O", 0.93, 0.313, 0.4151], ["Ge", 0.8245, 0.2168, 0.4122], ["O", 0.5826, 0.1993, 0.8601], ["O", 0.035, 0.1752, 0.1956], ["Ge", 0.3056, 0.2052, 0.603], ["Ge", 0.1598, 0.2203, 0.2678], ["Ge", 0.1649, 0.6741, 0.1995], ["O", 0.4379, 0.715, 0.6712], ["Ge", 0.2923, 0.6529, 0.4022], ["O", 0.2334, 0.8952, 0.66], ["O", 0.8506, 0.0932, 0.339], ["O", 0.4087, 0.5592, 0.4504], ["O", 0.1188, 0.7534, 0.0868], ["O", 0.0301, 0.9632, 0.2695], ["O", 0.0846, 0.1039, 0.8026], ["O", 0.0661, 0.802, 0.8881], ["O", 0.3038, 0.8765, 0.083], ["O", 0.3646, 0.2298, 0.7358], ["O", 0.0043, 0.845, 0.7011], ["O", 0.4205, 0.2953, 0.0428], ["O", 0.5603, 0.2176, 0.6225], ["O", 0.6198, 0.9195, 0.0771], ["O", 0.199, 0.6894, 0.7197], ["O", 0.2326, 0.2999, 0.1551], ["Ge", 0.1681, 0.8576, 0.9957], ["O", 0.4774, 0.365, 0.2641], ["O", 0.2564, 0.4742, 0.9846], ["Ge", 0.999, 0.8363, 0.3342], ["O", 0.258, 0.8672, 0.8772], ["O", 0.8095, 0.812, 0.9696], ["O", 0.2013, 0.1407, 0.3819], ["O", 0.3027, 0.6706, 0.262], ["O", 0.4919, 0.4063, 0.7712], ["O", 0.8032, 0.4469, 0.5689], ["O", 0.1031, 0.9936, 0.0187], ["O", 0.534, 0.7355, 0.9751], ["O", 0.6034, 0.9743, 0.5549], ["O", 0.3283, 0.3194, 0.511], ["O", 0.6463, 0.5218, 0.9002], ["O", 0.9146, 0.6937, 0.5485], ["Ge", 0.8166, 0.3132, 0.6406], ["Ge", 0.4717, 0.5629, 0.7108], ["O", 0.5333, 0.1712, 0.4068], ["O", 0.7137, 0.6156, 0.4364], ["O", 0.3364, 0.5062, 0.6577], ["O", 0.6097, 0.1397, 0.1972], ["Ge", 0.1693, 0.4293, 0.0817], ["O", 0.4649, 0.9559, 0.242], ["Ge", 0.3247, 0.1852, 0.0718], ["Ge", 0.9301, 0.3115, 0.0589], ["Ge", 0.4998, 0.389, 0.1236], ["Dy", 0.8816, 0.7443, 0.8296], ["O", 0.5826, 0.4078, 0.4757], ["O", 0.8605, 0.5609, 0.8259], ["O", 0.9034, 0.3901, 0.1858], ["O", 0.7108, 0.2905, 0.3195], ["Ge", 0.5283, 0.104, 0.5351], ["O", 0.6439, 0.3602, 0.1075], ["O", 0.044, 0.8786, 0.4722], ["Ge", 0.096, 0.1235, 0.9446], ["Ge", 0.3142, 0.4694, 0.5197], ["O", 0.8651, 0.7774, 0.3426]]}, "run_times": ["r²SCAN and HSE06 on the channel's crystal in our DFT code (8 atoms): 8 s on 16 vCPUs (Intel Xeon).", "melt, quench and vibrations of the glass with PET-MAD, 6 runs (112 atoms): 1,043 to 1,981 s each on 4 vCPUs (AMD EPYC, Intel Xeon).", "r²SCAN relaxation of the glass in our DFT code, 6 runs (112 atoms): 235 to 755 s each on 16 vCPUs (Intel Xeon).", "levels of the glass in our DFT code, once with HSE06 and twice with dielectric-dependent PBE0, 6 runs (112 atoms): 383 to 974 s each on 16 vCPUs (AMD EPYC, Intel Xeon).", "melt and quench of the insulator on the channel with PET-MAD, 10 runs (286 atoms): 770 to 3,437 s each on 16 vCPUs (AMD EPYC, Intel Xeon).", "r²SCAN relaxation of the stack in our DFT code, 10 runs (382 atoms): 250 to 632 s each on 16 vCPUs (AMD EPYC, Intel Xeon)."]}